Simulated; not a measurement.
{"formula": "DyFe3(BO3)4", "space_group": "P3_121", "property": "magnetic ground state among collinear orders", "method": {"name": "r²SCAN+U (U = 2.5 eV on Fe)", "program": "our DFT code", "known_error": "On oxides and halides with a U in our tests, it told rightly whether a magnet has a net moment or is an antiferromagnet in 158 of 184, missed measured ordered moments by 0.3 μB on average, and gave an order to 10 of 11 that really have none. Its competing phases and elements may have used any of our builds. Put on one zero, their energies agreed within 0.13 meV per atom in nine of ten, but about one magnetic run in fifty ended in another state."}, "notes": ["The moments are spins alone, and a site's is that within a sphere whose radius is about 0.4 of its atom's shortest bond.", "A label such as Fe1 counts that element's sites, in the structure's order.", "Dy is calculated as trivalent, with its 4f electrons held in the core, so their moment and levels are left out. Its PAW file is pslibrary's, regenerated with an added f projector that was set by agreement with VASP.", "In our tests on oxides, the gap in r²SCAN with a U missed measured ones by 0.5 eV on average, and was about as often too wide as too narrow."], "caution": "Some of these results are doubtful; see the notes after them.", "values": {"magnetic_order_without_4f_moments": "antiferromagnetic", "kind_of_order_is_decided_in_this_method": true, "net_moment_without_4f_moments_μB_per_formula_unit": 0.0, "site_moments_without_4f_moments_μB": {"Fe1": [4.04, -4.04], "Fe2": [4.03, -4.03], "O3": [0.06, -0.06], "O4": [0.06, -0.06], "O6": [0.07, -0.07]}, "list_of_orders": [{"order": "the ground state's order (spins opposed in all of the Fe1–Fe1 pairs at 3.16 Å, all of the Fe1–Fe2 pairs at 4.31 Å and all of the Fe2–Fe2 pairs at 4.43 Å)", "energy_meV_per_magnetic_atom": -23}, {"order": "spins opposed in 2/3 of the Fe1–Fe1 pairs at 3.16 Å, 1/3 of the Fe1–Fe2 pairs at 4.31 Å and 2/3 of the Fe2–Fe2 pairs at 4.43 Å", "energy_meV_per_magnetic_atom": -18.7}, {"order": "spins opposed in all of the Fe1–Fe1 pairs at 3.16 Å, none of the Fe1–Fe2 pairs at 4.31 Å and all of the Fe2–Fe2 pairs at 4.43 Å", "energy_meV_per_magnetic_atom": -18.4}, {"order": "parallel spins", "energy_meV_per_magnetic_atom": 0}]}, "structure": {"cell": {"a": 9.523, "c": 7.568}, "sites": [["Dy", "3a", 0.336, 0, "1/3"], ["Fe", "3a", 0.8833, 0, "1/3"], ["Fe", "6c", 0.2102, 0.6629, 0.9861], ["B", "3b", 0.3317, 0, "5/6"], ["B", "3b", 0.7786, 0, "5/6"], ["B", "6c", 0.1282, 0.6784, 0.4818], ["O", "3b", 0.1877, 0, "5/6"], ["O", "3b", 0.9224, 0, "5/6"], ["O", "6c", 0.0038, 0.5301, 0.8531], ["O", "6c", 0.1234, 0.818, 0.5105], ["O", "6c", 0.1453, 0.4747, 0.1556], ["O", "6c", 0.1474, 0.7856, 0.1468], ["O", "6c", 0.2809, 0.7009, 0.4515]], "relaxed_in": "r²SCAN+U (U = 2.5 eV on Fe)", "starting_structure": "a calculated one from the Materials Project"}, "ground_state": {"method": "r²SCAN+U", "program": "our DFT code", "energy_above_hull_meV_per_atom": 19}, "notes_on_the_results": {"notes": ["By their coarse meshes of k-points, the list's energies can be several meV off.", "Spins are opposed in all of the Fe1–Fe1 pairs at 3.17 Å and in all of the Fe2–Fe2 pairs at 3.22 Å. The spins form alternating (001) layers, 2.5 Å apart.", "This is the lowest state found from 58 collinear starts. The list's distances and energies, per Fe, are from rougher runs with fewer k-points, on the structure relaxed from parallel spins. With the two compared states relaxed and with the full k-points, this state lies 24 meV per Fe below parallel spins. The list leaves out further states, from −18.3 up."]}}